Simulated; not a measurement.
{"formula": "K5CuAs2", "space_group": "R-3m", "property": "band gap", "method": {"name": "HSE06, without phonons or spin–orbit coupling, but for the values that name the coupling", "program": "dft", "known_error": "In our tests on 80 compounds of Cu or Ag, HSE06 missed the measured gap by 0.35 eV on average, and was usually too narrow."}, "notes": ["Coordinates of k are in the reciprocal axes of the conventional cell."], "values": {"band_gap_eV": 1.46, "gap_type": "indirect", "valence_top_at": "zone-boundary point k = (0, 0, 1.5)", "conduction_bottom_at": "Γ", "least_direct_gap_eV": 1.62, "least_direct_gap_at": "Γ", "band_gap_with_spin_orbit_eV": 1.39}, "structure": {"cell": {"a": 5.641, "c": 26.209}, "sites": [["K", "3a", 0, 0, 0], ["K", "6c", 0, 0, 0.1359], ["K", "6c", 0, 0, 0.2831], ["Cu", "3b", 0, 0, 0.5], ["As", "6c", 0, 0, 0.4122]], "relaxed_in": "r²SCAN+rVV10", "starting_structure": "a calculated one from the Alexandria database"}, "ground_state": {"method": "r²SCAN+rVV10", "program": "dft", "energy_above_hull_meV_per_atom": 0, "band_gap_eV": 1.19, "magnetic_order": "none"}, "notes_on_the_results": {"notes": ["The gap with spin–orbit coupling is HSE06's, less the 0.07 eV that the coupling takes from the gap in r²SCAN on this structure."]}, "run_times": {"this_property": ["HSE06 single point with band energies (8 atoms, 64 k-points, bands at 2 k-points): 26 s on 16 vCPUs (Intel Xeon).", "r²SCAN single point, 2 runs (8 atoms): 6 s (49 k-points) and 10 s (196 k-points) on 4 vCPUs (Intel Xeon).", "r²SCAN single point with band energies, 2 runs (8 atoms, 49 k-points): 7 s (bands at 6 k-points) and 10 s (bands at 36 k-points) on 4 vCPUs (Intel Xeon).", "r²SCAN+SOC single point with band energies (8 atoms, 49 k-points, with a search for the band edges over many further k-points): 14 s on 16 vCPUs (Intel Xeon).", "Together these used 13 vCPU-minutes.", "Of these, the runs added for a study of the band edges with spin–orbit coupling (methods run: r²SCAN, r²SCAN+SOC) used 5.9 vCPU-minutes.", "A calculation may also rest on runs that weren't added for it."]}}